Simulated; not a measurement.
{"step": "AlH2Cl* → AlHCl* + H*", "face": "RhAl(110)", "about": "Part of a network of reactions for the thermal atomic layer deposition of RhAl on itself. The slab was cut from the crystal at rev-vdW-DF2's lattice (a = 2.990 Å), and is 6.4 Å thick, with its lowest 50% of atoms held and Al and Rh outermost. In rev-vdW-DF2 it had the lowest surface energy of 8 endings of 5 low-index faces that aren't polar, each in its smallest cell, at chemical potentials midway between those of the film's equilibria with its two neighbouring solids. In rev-vdW-DF2's tests of this slab with Cl, CO and an adatom, a finer k-mesh than the energies' moved an energy of adsorption by up to 0.04 eV (2.3%), a wider cell (where the site was the same) by 0.009 eV (0.5%), and more held layers by 0.06 eV (3.7%), where the percentages are of those energies' mean size.", "method": "Plane-wave PAW DFT in our DFT code. rev-vdW-DF2 made the structures and vibrations, from starts that learned potentials proposed, and r²SCAN+rVV10, optB88-vdW and RPBE are single points on those structures. optB88-vdW is close kin to rev-vdW-DF2, so their agreement shows little, and RPBE has no dispersion, so it binds large fragments too weakly. A star marks what is adsorbed. Each fragment is alone in its cell on a clean face, where a film that grows is crowded and rough. Energies are electronic, with no zero-point energy unless they say so. The slab is Al32Rh32, with its lowest 32 atoms held, in a cell of 1.01 nm² by 22.5 Å, with a dipole correction. Its k-mesh is 2×2 shifted for structures and 3×3 for energies, which are extrapolated from a Gaussian smearing of 0.2 eV. Each energy had a search for lower electronic states. rev-vdW-DF2's also tested for a magnet, and the other methods have spin only where it found one. Wavenumbers are with the slab held still, so by the reduced mass the stretch of a bond to one of its atoms is too low, by up to about half where that atom is much the lighter. Reactants and products are each at their lowest found, and apart, from runs that aren't among those timed here. Free molecules and solids were relaxed in rev-vdW-DF2 too, in cells and meshes of their own, and each method has one cutoff for them and the slab. Atoms count as bonded within 1.22 times the sum of their covalent radii plus 0.1 Å, and hollows of different stacking aren't told apart.", "search": "The learned potential PET-MAD began 18 scans and 40 guesses with the bonds half made, and refined the lowest, which it also tried at 24 other places. Another learned potential climbed from 32 copies of the lowest tops. DFT tried 1 of the lowest paths, and a lower one may exist. Moves between sites and conformers are taken to be faster than the step. One calculator jumped between all these structures, which is the likely cause of any warning on its trajectory's energy.", "known_errors": ["Against 15 barriers of small molecules on Ru, Rh, Ir and NiAl, derived from measurements (three are those of functionals that match molecular beams, one of them RPBE), the mean absolute error was 0.41 eV (46% of the mean size) in rev-vdW-DF2, 0.50 (55%) in r²SCAN+rVV10, 0.35 (39%) in optB88-vdW and 0.16 (18%) in RPBE. On average rev-vdW-DF2 put the 7 from the gas 0.56 eV (77%) too low, the 5 splittings on the surface 0.29 eV (31%) too low and the 3 recombinations 0.28 eV (22%) too high. In rev-vdW-DF2, 29 differences between them of over 0.2 eV (0.87 on average) were 58% off, and 86% had the right sign. So rev-vdW-DF2 missed our pass mark (0.2 eV and 25%, with differences under 50% off and 85% right in sign). RPBE met it. Trends between faces are barely tested. No measured case had a halogen, a precursor or a large ligand, or was on Mo or a silicide.", "In all 26 whole reactions that were checked against tabulated enthalpies (of metal halides, carbonyls and RuO₄), all four methods put the way from the gaseous precursor to the film too far uphill, by a mean 1.6 to 1.9 eV a molecule (47% to 57% of the mean size). Their spread doesn't show this error, and how it's shared among the steps is unknown.", "A random 162 steps were searched again on PET-MAD alone, about three times as hard and from another seed. In rev-vdW-DF2 its top was over 0.1 eV lower (about 14% of a typical barrier) in 24, and that much higher in 11. Only 10 of the lower ones were converged saddles that lead to the products, and those were at most 0.5 eV lower.", "As a test of the program alone, VASP made r²SCAN+rVV10 single points on the same structures for 1099 steps of smaller fragments without spin. Its barriers differed from our DFT code's by a mean 0.004 eV (0.6% of their mean size), and by at most 0.03."], "outcome": "The top is a saddle that was converged on DFT's forces, with a negative curvature along its mode. DFT relaxations from its two sides gave the structures before and after it. Those could stop at 0.05 eV/Å, so either may be a shelf and no true minimum. The Al–H distance is already 2.04 Å in the minimum before this saddle, which is past what counts as a bond. ", "top_above_the_reactants_eV": {"rev-vdW-DF2": 0.01, "r²SCAN+rVV10": 0.02, "optB88-vdW": 0.02, "RPBE": 0.02, "range": "0.01 eV, of values near zero (0.01 eV without RPBE)"}, "top_above_the_free_molecule_eV": {"rev-vdW-DF2": -3.12, "r²SCAN+rVV10": -3.61, "optB88-vdW": -2.92, "RPBE": -2.57, "range": "1.04 eV, 34% of their mean size (0.69 eV without RPBE)", "signs": "agree"}, "reaction_energy_eV": {"rev-vdW-DF2": -0.17, "r²SCAN+rVV10": -0.15, "optB88-vdW": -0.16, "RPBE": -0.15, "range": "0.02 eV, 13% of their mean size (0.02 eV without RPBE)", "signs": "agree"}, "rates": {"about": "By transition-state theory, at kT/h over the highest in free energy of the top and the two sides, with no tunnelling, diffusion or count of equivalent paths. Where two fragments meet, a constant is per site, and is to be multiplied by both coverages. The adsorbate's atoms vibrate harmonically on a rigid slab, with imaginary modes and those under 50 cm⁻¹ raised to that, which understates the entropy of what is loosely bound.", "°C": [200, 300, 400], "forward": {"rev-vdW-DF2_zero_point_change_to_the_top_eV": -0.03, "rev-vdW-DF2_prefactor_over_the_top_at_300_°C_per_s": "6.9e+12", "log10_rate_constant_per_s": {"rev-vdW-DF2": [13.0, 13.0, 13.0], "r²SCAN+rVV10": [12.9, 12.9, 12.9], "optB88-vdW": [12.9, 12.9, 12.9], "RPBE": [12.9, 12.9, 12.9], "range": [0.1, 0.1, 0.1], "range_without_RPBE": [0.1, 0.1, 0.1]}}, "backward": {"rev-vdW-DF2_zero_point_change_to_the_top_eV": -0.02, "rev-vdW-DF2_prefactor_over_the_top_at_300_°C_per_s": "1.4e+13", "log10_rate_constant_per_s": {"rev-vdW-DF2": [11.4, 11.7, 12.0], "r²SCAN+rVV10": [11.6, 11.9, 12.1], "optB88-vdW": [11.4, 11.8, 12.0], "RPBE": [11.5, 11.8, 12.1], "range": [0.2, 0.2, 0.1], "range_without_RPBE": [0.2, 0.2, 0.1]}}, "from_the_gas": {"about": "Of an ideal gas that is trapped at every collision, and then either leaves or takes this step, on 15 sites a nm².", "collisions_per_site_and_s_at_10_Pa": [10000.0, 9100.0, 8400.0], "log10_chance_per_collision": {"rev-vdW-DF2": [0.0, 0.0, 0.0], "r²SCAN+rVV10": [0.0, 0.0, 0.0], "optB88-vdW": [0.0, 0.0, 0.0], "RPBE": [0.0, 0.0, 0.0], "range": [0.0, 0.0, 0.0], "range_without_RPBE": [0.0, 0.0, 0.0]}}}, "in_rev-vdW-DF2": {"apart": {"AlH2Cl*": "Al to 2 Al and 2 Rh; H to 1 Rh (×2)", "AlHCl*": "Al to 2 Al and 2 Rh; H to 1 Rh", "H*": "H to 1 Al and 2 Rh"}, "along_the_path": {"before": {"eV_against_the_top_on_the_structures_mesh": -0.01, "parting_Al1–H3_Å": 2.04, "bonded": "Al to 2 Al and 2 Rh; H to 1 Rh (×2)"}, "top": {"eV_against_the_top_on_the_structures_mesh": 0.0, "parting_Al1–H3_Å": 2.37, "bonded": "Al to 2 Al and 2 Rh; H to 1 Rh (×2)"}, "after": {"eV_against_the_top_on_the_structures_mesh": -0.13, "parting_Al1–H3_Å": 3.1, "bonded": "Al to 2 Al and 2 Rh; H to 2 Rh; H to 1 Rh"}}, "at_the_top": {"bonds_to_the_slab_Å": {"Al1–Rh(s)": [2.4, 2.42], "Al1–Al(s)": [2.91, 2.96], "H3–Rh(s)": [1.64], "H4–Rh(s)": [1.65]}, "own_bonds_Å": {"Al1–Cl2": 2.09, "Al1–H4": 2.01}, "bader_charge_e": 0.68, "bader_charges_e": {"Al1": 1.94, "Cl2": -0.8, "H3": -0.18, "H4": -0.28}, "work_function_eV": {"clean": 5.05, "with_it": 5.19}, "d_band_centre_of_the_bonded_atoms_when_clean_eV": -1.61, "largest_move_of_a_slab_atom_Å": 0.18, "wavenumbers_cm-1": "292i 36 65 135 195 213 223 240 558 585 1737 1743", "structure_Å": "Al1 0.00 0.00 1.86; Cl2 0.03 0.09 3.95; H3 1.00 2.10 1.38; H4 -1.19 -1.59 1.59; Al(s) 1.77 -1.28 -0.07; Al(s) -1.84 1.27 -0.08; Rh(s) 0.86 1.23 -0.01; Rh(s) -0.92 -1.25 -0.01"}}, "notes": ["No barrier was sought between the gas and its adsorbed state."], "doubts": ["Some of these results are doubtful; see the notes after them."], "notes_on_the_results": {"doubts": ["AlHCl* is 0.61 eV higher in rev-vdW-DF2 in the lowest pose found with no bond past the usual limit."]}, "run_times": ["a search for a fragment's poses with the learned potential PET-MAD (68 atoms): 124 s on 16 vCPUs (AMD EPYC).", "a search for a step's saddles with the learned potential PET-MAD (68 atoms): 301 s on 16 vCPUs (AMD EPYC).", "rev-vdW-DF2 search for a saddle and its ends in our DFT code, with the learned potential PET-MAD choosing the steps, 3 runs (68 atoms): 79 to 274 s each on 16 vCPUs (AMD EPYC).", "rev-vdW-DF2 relaxation of a slab in our DFT code (64 atoms): 21 s on 16 vCPUs (AMD EPYC).", "rev-vdW-DF2 single point on a slab in our DFT code, with a search for lower electronic states, 3 runs (64 to 68 atoms): 12 to 171 s each on 16 vCPUs (AMD EPYC).", "r²SCAN+rVV10 single point on a slab in our DFT code, with a search for lower electronic states, 2 runs (64 to 68 atoms): 55 to 92 s each on 16 vCPUs (AMD EPYC).", "optB88-vdW single point on a slab in our DFT code, with a search for lower electronic states, 2 runs (64 to 68 atoms): 19 to 25 s each on 16 vCPUs (AMD EPYC).", "RPBE single point on a slab in our DFT code, with a search for lower electronic states, 2 runs (64 to 68 atoms): 16 to 17 s each on 16 vCPUs (AMD EPYC).", "searches for saddles and their ends with a learned potential, and not DFT (68 atoms): 12 s on one shared H100.", "rev-vdW-DF2 force constants of an adsorbate by finite differences in our DFT code (68 atoms): 205 s on 16 vCPUs (AMD EPYC)."]}